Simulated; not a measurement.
{"property": "adsorption energy", "adsorbate": "MgCp2", "adsorbate_name": "bis(cyclopentadienyl)magnesium", "adsorbate_formula": "C10H10Mg", "surface": "bare cubic TaN(100), distorted", "series": ["Adsorption of the compounds MCp2 on bare cubic TaN(100), distorted, changing the central atom M"], "definition": "The energy of the slab with one adsorbate, less those of the relaxed clean slab and the free adsorbate, so that a negative one means binding. It has no zero-point, thermal or spin–orbit term.", "method": "Plane-wave PAW DFT, with a dipole correction and Gaussian smearing of 0.2 eV, extrapolated to none. r²SCAN+rVV10 relaxed the slabs at a cutoff of 570 eV with a Γ-centred 3×3 mesh. rev-vdW-DF2 and vdW-DF2 each relaxed the lowest structure and its references again, with no search of its own (so a looser form may be lower in it) and with the slab scaled to its own lattice, at 510 eV (570 for vdW-DF2). The free adsorbate is in a box, at Γ with 0.01 eV of smearing, relaxed from a conformer that the learned potential OrbMol chose. The DFT code's cutoffs are the middle of a smooth edge, and its single points have its search for lower electronic states. The slab's runs have no spin.", "slab": "The slab was cut from the bulk crystal, with 3 atomic layers. The lowest is held at the bulk's places. The best arrangements from annealing with the learned potential PET-MAD-S were at most 0.01 eV lower in DFT. Its cell has 48 Ta and 48 N, and one adsorbate on one side, which is 0.65 per nm².", "search": "The learned potential PET-MAD with D3 and another learned potential proposed poses from 240 starts and 48 further moves. DFT took a few steps in 14 trials, and went on to relax 4. The search was for the whole molecule, and didn't look for its reactions, whose products may lie much lower. A further search with PET-MAD, from 80 more starts, let the molecule's ligands slip on its metal, and DFT's trials include its best whole poses. Starts were put in contact, so a barrier may lie between the gas and a structure here.", "known_errors": "Against 5 measured energies of small molecules on RuO₂, IrO₂ and TiN, r²SCAN+rVV10 failed our check. It missed them by 0.47 eV on average (41% of their mean), mostly binding too strongly. The other methods' errors in the energies were 31% in rev-vdW-DF2, 17% in vdW-DF2 and 36% in RPBE. None of those adsorbates had Mg. Against the RPA on its own structures, on Cu, Ru, Mo and TiN, r²SCAN+rVV10 bound molecules more strongly by 0.42 eV on average (44%, in 38 cases), and atoms and radicals by 0.45 eV (12%, in 17). rev-vdW-DF2 did so by 21% and 13%. In 70 random cases, two searches that were at least as thorough as this one differed by over 0.05 eV in five (by up to 1.2 eV, or about 50%), and in a sixth only one of them found a minimum with the molecule whole. So a lower structure is missed in a few per cent or more. In 25 cases, 1.3 to 2 times the area moved the energy by 0.02 eV on average (1%), and 0.19 at most. On ten metallic faces two more held layers moved CO's and O's energies by 0.06 eV on average (2%), and by 0.13 at most. ", "notes": ["A ligand has slipped or loosened, so that 7 of the molecule's 10 Mg–C bonds are still near a normal length.", "Real cubic TaN has vacancies. This perfect, thin slab distorts, which lifts one top N in four and lowers the energy by about 0.17 eV for each top Ta. That pattern is this cell's, not a measured one, and an adsorbate can change it.", "The energies here count from a higher, metastable form."], "doubts": ["Some of these results are doubtful; see the notes after them."], "adsorption_energy_eV": {"r²SCAN+rVV10": -2.05, "rev-vdW-DF2": -1.75, "vdW-DF2": -0.73}, "agreement": "The 3 functionals agree on the sign. They span 1.32 eV, or 64% of r²SCAN+rVV10's value.", "in_r²SCAN+rVV10": {"geometry": {"about": "A bond here is a distance within 0.4 Å of the sum of two covalent radii, or 0.3 Å with H.", "binding": "6 of its C are each bonded to 1 Ta of the surface; its Mg is bonded to 1 N of the surface. Within the adsorbate 3 Mg–C bonds opened.", "bonds_to_the_surface": {"adsorbate C (which had bonds to 2 C, 1 H and 1 Mg) to surface Ta (which had 5 N among its neighbours)": {"ang": [2.28, 2.38, 2.39, 2.77, 2.81, 2.85], "bond_index_ICOBI": [0.62, 0.6, 0.57, 0.17, 0.15, 0.13]}, "adsorbate Mg (which had bonds to 10 C) to surface N (which had bonds to 5 Ta)": {"ang": [2.08], "bond_index_ICOBI": [0.16]}}, "height_of_its_lowest_C_over_the_outermost_N_ang": 1.7, "its_most_changed_bonds_free_and_adsorbed_ang": {"Mg–C": [[2.322, 4.312], [2.322, 3.767], [2.322, 3.712], [2.322, 2.203]], "C–C": [[1.418, 1.627], [1.418, 1.568], [1.418, 1.495], [1.418, 1.362]], "C–H": [[1.08, 1.113], [1.08, 1.107], [1.08, 1.096], [1.08, 1.088]]}, "largest_move_in_the_slab_but_for_H_ang": {"N": 0.28}, "shortest_distance_to_its_periodic_images_ang": 4.21}, "parts_of_the_energy_eV": {"straining_the_slab": 0.99, "straining_the_adsorbate": 4.51, "between_its_periodic_images_without_the_slab": -0.01, "joining_the_two_in_those_shapes": -7.54}, "rVV10's_term_within_the_whole_eV": -0.98, "bader_charges_e": {"net_on_the_adsorbate's_atoms": -0.71, "at_its_closest_bonds_before_and_after": {"adsorbate Mg (which had bonds to 10 C)": [1.71, 1.72], "surface N (which had bonds to 5 Ta)": [-1.77, -1.93], "adsorbate C (which had bonds to 2 C, 1 H and 1 Mg)": [-0.2, -0.28], "surface Ta (which had 5 N among its neighbours)": [1.82, 1.98]}}, "dipole_of_the_free_adsorbate_debye": 0.0, "work_function_clean_and_covered_eV": [3.35, 3.12], "d_band_centre_of_the_clean_site_from_the_fermi_level_eV": {"Ta": 0.56}, "other_relaxed_structures": [{"binding": "Its Mg is bonded to 1 N of the surface; 2 of its C are each bonded to 1 Ta of the surface. Within the adsorbate 1 Mg–C bond opened.", "closest_bonds": ["adsorbate Mg (which had bonds to 10 C) to surface N (which had bonds to 5 Ta), 2.06 Å", "adsorbate C (which had bonds to 2 C, 1 H and 1 Mg) to surface Ta (which had 5 N among its neighbours), 2.56 Å"], "energy_from_the_same_zero_eV": -1.59}, {"binding": "1 of its C is bonded to 1 Ta of the surface.", "closest_bonds": ["adsorbate C (which had bonds to 2 C, 1 H and 1 Mg) to surface Ta (which had 5 N among its neighbours), 2.72 Å"], "energy_from_the_same_zero_eV": -0.96}], "structure": {"about": "In Å, from the slab's nearest atom, with z along the outward normal.", "cell_ang": [[12.409, 0.0, 0.0], [0.0, 12.409, 0.0], [0.0, 0.0, 26.0]], "adsorbate": ["Mg 0.22 0.21 2.06", "C 1.01 3.89 2.05", "C -0.30 4.48 2.37", "C -1.32 3.57 2.34", "C -0.85 2.17 2.09", "C 0.77 2.34 2.06", "H 1.79 4.21 2.74", "H -0.44 5.52 2.62", "H -2.35 3.80 2.61", "H -1.21 1.58 2.96", "H 1.19 1.97 3.01", "C -0.50 -1.06 3.92", "C -0.19 -1.99 2.91", "C 1.20 -1.89 2.62", "C 1.75 -0.91 3.50", "C 0.71 -0.40 4.29", "H -1.47 -0.90 4.35", "H -0.88 -2.70 2.46", "H 1.80 -2.63 2.10", "H 2.79 -0.61 3.54", "H 0.80 0.37 5.04"], "nearest_atoms_of_the_slab": ["N 0.00 0.00 0.00", "Ta 1.61 4.57 -0.04", "N 3.21 -3.14 0.26", "Ta 1.61 1.71 -0.08", "Ta -1.66 1.58 -0.08", "Ta 1.66 -1.69 -0.15", "N -0.08 3.15 -0.28", "N -3.16 3.15 0.08", "N -0.02 -3.11 -0.11", "Ta -1.63 4.77 -0.14", "N 0.00 6.25 -0.06", "N 3.23 3.11 0.25", "Ta 1.64 -4.59 -0.20", "Ta -1.70 -1.44 -0.20", "N -3.08 -3.08 0.15", "N -3.13 6.25 0.49", "N 3.02 0.02 0.18", "Ta -1.67 -4.73 -0.18", "N 3.05 6.20 0.22", "N -3.15 0.03 0.39", "Ta -4.54 4.79 -0.18", "Ta 4.56 -1.52 -0.20"]}}, "as_the_other_functionals_relaxed_it": {"rev-vdW-DF2": {"lattice_longer_by_percent": 0.4, "bond_from_its_C_to_Ta_ang": 2.3}, "vdW-DF2": {"lattice_longer_by_percent": 2.9, "binding": "3 of its C are each bonded to 1 Ta of the surface; its Mg is bonded to 1 N of the surface. Within the adsorbate 3 Mg–C bonds opened.", "bond_from_its_C_to_Ta_ang": 2.31, "note": "Relaxed again without the adsorbate, its slab ended 0.05 eV below its first form in this functional, and its energies count from that lower one."}}, "orbital_levels_from_the_vacuum_eV": {"about": "An empty level within 1.2 eV of the vacuum is left out.", "r²SCAN+rVV10": {"free_adsorbate": {"highest_filled": -5.53}}}, "notes_on_the_results": {"doubts": ["It counts as whole, but has 3 Mg–C bonds stretched by over 18%, and so has gone part of the way to a reaction."]}, "runs_below": "They are those on the slab with its adsorbate, and any that ran out of memory. The references' had like inputs, and are left out with their warnings. The first steps were stopped after six on purpose, which the DFT code can call a failure.", "run_times": ["run in the DFT code that needed more memory, 15 runs: 126 to 687 s each on 8 vCPUs (AMD EPYC, Intel Xeon).", "relaxations with a learned potential, and not DFT (117 atoms): 20 s on one shared H100.", "search for poses with the learned potential PET-MAD-S 1.6.0 and D3, 2 runs (117 atoms): 794 to 1,540 s each on 16 vCPUs (AMD EPYC, Intel Xeon).", "r²SCAN+rVV10 first steps from several poses in the DFT code, 4 runs (117 atoms): 1,326 to 3,331 s each on 16 vCPUs (AMD EPYC, Intel Xeon).", "r²SCAN+rVV10 relaxation, 4 runs (117 atoms): 1,899 to 4,399 s each on 16 vCPUs (AMD EPYC, Intel Xeon).", "r²SCAN+rVV10 single point, 3 runs (117 atoms): 594 to 1,725 s each on 16 vCPUs (AMD EPYC, Intel Xeon).", "rev-vdW-DF2 relaxation (117 atoms): 1,015 s on 16 vCPUs (AMD EPYC).", "rev-vdW-DF2 single point (117 atoms): 176 s on 16 vCPUs (Intel Xeon).", "vdW-DF2 relaxation (117 atoms): 1,103 s on 16 vCPUs (AMD EPYC).", "vdW-DF2 single point (117 atoms): 459 s on 16 vCPUs (Intel Xeon)."]}